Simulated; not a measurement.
{"title": "H* + H* → H₂(g), at the two atoms of one dimer (Si–H and Si–H) on H-covered 3C-SiC(001)-2×1", "sort": "recombinative desorption", "process": "epitaxy on 3C-SiC from the vapour, or its doping, pretreatment or contamination", "equation": "H* + H* → H₂(g)", "surface": "H-covered 3C-SiC(001)-2×1: rows of dimers, eight to a cell, on the face that ends in Si. Each dangling bond bears H. The site is the two atoms of one dimer (Si and Si), which each bear H. In the equation, * marks a group on the surface.", "series": [{"series": "recombinative desorption, as the crystal changes (reaction: H* + H* → H₂(g); face: (001)-2×1; cover of the other sites: H; site: the two atoms of one dimer)", "what_changes": "the crystal", "here": "3C-SiC, at the two atoms of one dimer (Si–H and Si–H)"}, {"series": "recombinative desorption, as the reaction changes (crystal: 3C-SiC; face: (001)-2×1; cover of the other sites: H; site: the two atoms of one dimer)", "what_changes": "the reaction", "here": "H* + H* → H₂(g), at the two atoms of one dimer (Si–H and Si–H)"}], "method": {"slab": "The slab has 7 atomic layers, and was built at the bulk's r²SCAN+rVV10 lattice constants. Its lowest two layers are held, as is the underside's ending of H on dimers. The top's reconstruction and cover were chosen, and weren't tested against others. For this record DFT relaxed all but the 48 held atoms of the slab's 144 (Si₆₄C₄₈H₃₂), in a periodic cell of 12.31 by 12.31 Å at 90° (1.52 nm²) that is 25 Å high.", "dft": "Plane-wave PAW DFT in our DFT code, with a cutoff of 510 eV (around which the plane waves fade out), a 2×2 mesh of k-points shifted from Γ by 0.5 and 0.5 of a step, Gaussian smearing of 0.02 eV and a dipole correction. Each gas is one molecule in a box, at the same cutoff. Structures were converged on r²SCAN+rVV10's own forces, to 0.03 eV/Å unless a doubt says otherwise, by our optimiser, in which a learned potential only chooses the next point. Each energy is then a single point with a search for lower electronic states, magnetic ones included. The values in HSE06-D3(BJ), rev-vdW-DF2 and RPBE are such single points on r²SCAN+rVV10's structures, and not those methods' own minima or saddles. RPBE has no dispersion term, so can put a state that dispersion binds, as it does a large adsorbed molecule, far too high.", "search": "Paths were searched with the potential PET-MAD (PET-MAD-S 1.6, learned from r²SCAN without spin), with D3(BJ) added. From 3 choices of reacting atoms it relaxed 96 poses with the bonds half made, tried to climb from 3 of them to saddles, and drove the bonds from 10 other starts, and found 13 paths, repeats included. 3 of the lowest paths were then tried in DFT. The record gives one that runs downhill from the gas if there is one, and otherwise the lowest, preferring those without side reactions. Each saddle has a negative curvature in DFT, and was followed down on both sides. A lower path, or another reaction altogether, may exist.", "zero_point_terms": "They are harmonic, from the vibrations of 10 atoms at and around the reacting bonds, with all the others held. Each is for r²SCAN+rVV10's own states, and needn't suit a method whose value is between others.", "warnings": "The optimiser's points go through the program's interface for dynamics, which can warn of a trajectory's energy whenever the search jumps to an unrelated structure. A real change of electronic state at a given structure shows against its single point, and is then listed as a doubt."}, "known_errors": ["This sort of step missed our check against measurements. Against 6 measured barriers to the desorption of H₂ from Si, Ge and diamond, and of HCl and HBr from Ge, with zero-point terms added and the lowest of our mechanisms for each, r²SCAN+rVV10 was off by 0.33 eV on average (15% of their mean size), and too high in 4. On the same structures the error was 0.34 eV (15%) in HSE06-D3(BJ), 0.43 eV (19%) in rev-vdW-DF2, 0.49 eV (21%) in RPBE. Of 8 differences over 0.3 eV between those cases, r²SCAN+rVV10 had the right sign in 8, and was off by 0.63 eV (39%) on average. Most of the references rest on desorption peaks with an assumed prefactor, and are uncertain by about 15%. The largest misses, on diamond, are each for one mechanism. ", "In 94 random steps of this kind, a second search with two to four times the tries found a path more than 0.1 eV lower, or one with no barrier, in 6, where barriers averaged 1.0 eV. Six slower ones hadn't ended, and neither search can find a mechanism that wasn't among its routes.", "On our structures, mostly of non-metals, VASP's single points repeated 133 of r²SCAN+rVV10's barriers to 0.008 eV on average (1% of their mean size), and 159 reaction energies to 0.012 eV (1%). A finer k-mesh moved such values by under 0.01 eV on average (under 1%), and by 0.17 eV at most.", "Energies are electronic ones, extrapolated to no smearing, with no zero-point, thermal or entropy terms and no spin–orbit coupling. They hold for this slab and coverage, and the slab's size wasn't varied for this case."], "doubts": ["Some of these results are doubtful; see the notes after them."], "reacting_bonds": {"site_and_mechanism": "the two groups join and leave", "bonds_to_form": ["H143–H144"], "bonds_to_break": ["Si11–H143", "Si12–H144"], "pairs_that_the_search_drew_together": ["Si11–H144"]}, "outcome": "One saddle was found on the path.", "values": [{"quantity": "barrier", "definition": "The energy of the saddle less that of the surface before the step. The path itself starts 1.53 eV above the latter, and no barrier between those two was calculated.", "eV": {"r²SCAN+rVV10": 3.51, "HSE06-D3(BJ)": 3.58, "rev-vdW-DF2": 3.31, "RPBE": 3.32}, "agreement": "The slab's 3 methods with dispersion span 0.27 eV, or 8% of r²SCAN+rVV10's value.", "zero_point_term_to_add_eV": {"r²SCAN+rVV10": -0.12}}, {"quantity": "reverse barrier", "definition": "The energy of the saddle less that of the path's end.", "eV": {"r²SCAN+rVV10": 0.42, "HSE06-D3(BJ)": 0.45, "rev-vdW-DF2": 0.51, "RPBE": 0.54}, "agreement": "The slab's 3 methods with dispersion span 0.09 eV, or 21% of r²SCAN+rVV10's value.", "zero_point_term_to_add_eV": {"r²SCAN+rVV10": 0.0}}, {"quantity": "reaction energy", "definition": "The energy of the products apart less that of the surface before the step. It's negative where the step releases energy. The surface after is the lowest of 3 relaxed forms.", "eV": {"r²SCAN+rVV10": 3.16, "HSE06-D3(BJ)": 3.28, "rev-vdW-DF2": 2.83, "RPBE": 2.64}, "agreement": "The slab's 3 methods with dispersion agree on the sign, and span 0.45 eV, or 14% of r²SCAN+rVV10's value. RPBE, without dispersion, has the same sign as r²SCAN+rVV10.", "zero_point_term_to_add_eV": {"r²SCAN+rVV10": -0.21}}, {"quantity": "reaction energy before anything leaves", "definition": "The energy of the path's end less that of the surface before the step.", "eV": {"r²SCAN+rVV10": 3.1, "HSE06-D3(BJ)": 3.13, "rev-vdW-DF2": 2.8, "RPBE": 2.78}, "agreement": "The slab's 3 methods with dispersion agree on the sign, and span 0.33 eV, or 11% of r²SCAN+rVV10's value. RPBE, without dispersion, has the same sign as r²SCAN+rVV10.", "zero_point_term_to_add_eV": {"r²SCAN+rVV10": -0.12}}, {"quantity": "desorption energy of what leaves", "definition": "The energy of the products apart less that of the path's end. It includes the surface's relaxation afterwards, and no barrier to it was searched for.", "eV": {"r²SCAN+rVV10": 0.06, "HSE06-D3(BJ)": 0.15, "rev-vdW-DF2": 0.03, "RPBE": -0.14}, "agreement": "The slab's 3 methods with dispersion agree on the sign, and span 0.12 eV. RPBE, without dispersion, has the opposite sign to r²SCAN+rVV10.", "zero_point_term_to_add_eV": {"r²SCAN+rVV10": -0.1}}], "rate_constants": {"about": "log₁₀ of rates in s⁻¹ over one saddle at one site, by harmonic transition-state theory. Each takes its method's energies, and r²SCAN+rVV10's quantum vibrations of the atoms that the zero-point terms cover, with those under 50 cm⁻¹ raised to that. The spread is that of the methods with dispersion. It isn't the whole error, since tunnelling, other paths, anharmonic motion and the other atoms' entropy are left out. None is given where a barrier is too low for the theory, or from a molecule that the method binds by under 3kT. They haven't been checked against measurements, and aren't rates of growth or etching.", "tables": [{"of": "From the surface before the step over the saddle.", "rates": [{"celsius": 1100, "log10_per_second": {"r²SCAN+rVV10": 1.1, "HSE06-D3(BJ)": 0.9, "rev-vdW-DF2": 1.8, "RPBE": 1.8}, "spread_in_decades": 0.9}, {"celsius": 1350, "log10_per_second": {"r²SCAN+rVV10": 3.1, "HSE06-D3(BJ)": 2.9, "rev-vdW-DF2": 3.7, "RPBE": 3.7}, "spread_in_decades": 0.8}, {"celsius": 1600, "log10_per_second": {"r²SCAN+rVV10": 4.5, "HSE06-D3(BJ)": 4.4, "rev-vdW-DF2": 5.1, "RPBE": 5.0}, "spread_in_decades": 0.7}]}]}, "notes": ["HSE06-D3(BJ)'s values are less sure, since the program warned of the path's end and the surface after the step (dispersion reference change)."], "states": {"about": "All of these are r²SCAN+rVV10's, unless a key names another method. An atom's number is its place in the cell, and a bonded neighbour is any atom within about 1.3 times the sum of the covalent radii, which at a saddle can be a mere contact. Energies count from the surface before the step, with any arriving gas far away. An imaginary wavenumber is from DFT's curvature along a direction that the optimiser's model gave, so its size is a lower limit. Stiff vibrations are the harmonic ones above 1300 cm⁻¹, of the atoms around the reacting bonds alone. Bader's charges are left out where their basins were doubtful, and on a slab with covalent bonds between like atoms, where their signs can mislead. Löwdin's are on another scale, and are too positive by the electrons that their orbitals miss, as their mean shows. A slab's gap and edges are those of the whole thin slab at its k-points, surface states and underside included, so they aren't the material's own. Those points omit Γ, so they can overstate even the slab's gap, and serve only to compare states. Where a molecule has no bound empty level, its LUMO is a state of its box. The dipole is the whole cell's, and is positive where its positive end is on top.", "in_order": [{"state": "the surface before the step", "is": "a minimum", "energy_eV": 0.0, "lengths_Å": {"H143–H144": 3.8, "Si11–H143": 1.49, "Si12–H144": 1.49, "Si11–H144": 3.35}, "stiff_vibrations_per_cm": [2198, 2203], "bonded_neighbours_Å": {"Si11": "H143 1.49, C23 1.89, C27 1.89, Si12 2.38", "Si12": "H144 1.49, C24 1.89, C28 1.89, Si11 2.38", "H143": "Si11 1.49", "H144": "Si12 1.49"}, "loewdin_charges_e": {"Si11": 0.65, "Si12": 0.65, "H143": -0.08, "H144": -0.08, "mean of all atoms": 0.04}, "gap_eV": {"r²SCAN+rVV10": 2.49, "HSE06-D3(BJ)": 3.03}, "band_edges_from_the_vacuum_eV": {"r²SCAN+rVV10": {"highest_filled": -5.5, "lowest_empty": -3.01}, "HSE06-D3(BJ)": {"highest_filled": -5.82, "lowest_empty": -2.79}}, "dipole_e_Å": 0.13}, {"state": "the path's start", "is": "a minimum", "energy_eV": 1.53, "lengths_Å": {"H143–H144": 2.27, "Si11–H143": 1.48, "Si12–H144": 1.7, "Si11–H144": 1.61}, "other_bonds_since_the_reactants": "Si11–Si12 parted"}, {"state": "the saddle", "is": "a saddle", "energy_eV": 3.51, "lengths_Å": {"H143–H144": 0.99, "Si11–H143": 1.68, "Si12–H144": 2.24, "Si11–H144": 1.64}, "angles_deg": {"Si11–H143–H144": 70, "Si12–H144–H143": 151}, "imaginary_wavenumber_per_cm": 968, "stiff_vibrations_per_cm": [1642, 1866], "bonded_neighbours_Å": {"Si11": "H144 1.64, H143 1.68, C27 1.83, C23 1.83, Si12 2.43", "Si12": "C24 1.97, C28 1.97, Si11 2.43", "H143": "H144 0.99, Si11 1.68", "H144": "H143 0.99, Si11 1.64"}, "loewdin_charges_e": {"Si11": 0.79, "Si12": 0.17, "H143": 0.04, "H144": 0.17, "mean of all atoms": 0.04}, "gap_eV": {"r²SCAN+rVV10": 1.67, "HSE06-D3(BJ)": 2.14}, "dipole_e_Å": 0.13}, {"state": "the path's end", "is": "a minimum", "energy_eV": 3.1, "lengths_Å": {"H143–H144": 0.76, "Si11–H143": 2.34, "Si12–H144": 3.32, "Si11–H144": 2.18}, "stiff_vibrations_per_cm": [4073], "bonded_neighbours_Å": {"Si11": "C27 1.83, C23 1.83, Si12 2.36", "Si12": "C28 1.99, C24 1.99, Si11 2.36", "H143": "H144 0.76", "H144": "H143 0.76"}, "loewdin_charges_e": {"Si11": 0.81, "Si12": 0.16, "H143": 0.08, "H144": 0.07, "mean of all atoms": 0.04}, "gap_eV": {"r²SCAN+rVV10": 1.51, "HSE06-D3(BJ)": 2.02}, "dipole_e_Å": 0.13}, {"state": "the surface after the step", "is": "a minimum", "bonded_neighbours_Å": {"Si11": "C27 1.83, C23 1.83, Si12 2.37", "Si12": "C28 1.99, C24 1.99, Si11 2.37"}, "loewdin_charges_e": {"Si11": 0.81, "Si12": 0.19, "mean of all atoms": 0.04}, "gap_eV": {"r²SCAN+rVV10": 1.05, "HSE06-D3(BJ)": 1.6}, "band_edges_from_the_vacuum_eV": {"r²SCAN+rVV10": {"highest_filled": -4.86, "lowest_empty": -3.8}, "HSE06-D3(BJ)": {"highest_filled": -5.11, "lowest_empty": -3.51}}, "dipole_e_Å": 0.03}, {"state": "the leaving gas", "is": "a molecule of H₂", "lengths_Å": {"H143–H144": 0.74}, "stiff_vibrations_per_cm": [4429], "bonded_neighbours_Å": {"H143": "H144 0.74", "H144": "H143 0.74"}, "loewdin_charges_e": {"H143": 0.04, "H144": 0.04, "mean of all atoms": 0.04}, "homo_lumo_gap_eV": {"r²SCAN+rVV10": 10.91, "HSE06-D3(BJ)": 11.49}}]}, "structures": {"about": "Positions in Å of the reacting groups and the atoms that hold them, with the vacuum along +z. The slab is periodic in its plane, so two bonded atoms may be printed a cell apart. The minima and saddles are r²SCAN+rVV10's.", "the path's start": "Si11 6.30 6.16 13.77; Si12 9.34 6.16 13.95; C23 6.18 4.61 12.76; C24 9.21 4.63 12.76; C27 6.18 7.70 12.76; C28 9.21 7.68 12.76; H143 5.53 6.16 15.03; H144 7.74 6.16 14.50", "the saddle": "Si11 6.63 6.16 13.55; Si12 9.03 6.16 13.96; C23 6.17 4.58 12.75; C24 9.21 4.60 12.76; C27 6.17 7.74 12.75; C28 9.21 7.71 12.76; H143 6.12 6.15 15.15; H144 7.10 6.16 15.11", "the path's end": "Si11 6.75 6.16 13.54; Si12 9.07 6.16 14.00; C23 6.16 4.60 12.77; C24 9.22 4.60 12.76; C27 6.16 7.71 12.77; C28 9.22 7.71 12.76; H143 5.44 6.13 15.48; H144 6.18 6.13 15.64"}, "notes_on_the_results": {"doubts": ["The path's start lies 1.53 eV above the surface before the step. No path up to it was converged, so a higher saddle may lie there.", "By the path's start, Si11–Si12 parted too. The equation doesn't show that, and the energies include it."]}, "run_times": ["relaxations with the learned potential PET-MAD and D3(BJ) (144 atoms): 103 s on 8 vCPUs (AMD EPYC).", "search for the step's paths with the learned potential PET-MAD and D3(BJ) (144 atoms): 767 s on 16 vCPUs (AMD EPYC).", "r²SCAN+rVV10 relaxation in our DFT code, with the learned potential PET-MAD choosing the steps, 4 runs (142 to 144 atoms): 52 to 139 s each on 16 vCPUs (AMD EPYC, Intel Xeon).", "r²SCAN+rVV10 single point in our DFT code, with a search for lower electronic states, 8 runs (142 to 144 atoms): 103 to 580 s each on 16 vCPUs (AMD EPYC, Intel Xeon).", "r²SCAN+rVV10 search for saddles and their ends in our DFT code, with the learned potential PET-MAD choosing the steps (144 atoms): 1,452 s on 16 vCPUs (Intel Xeon).", "r²SCAN+rVV10 relaxation of a molecule in our DFT code, with the learned potential PET-MAD choosing the steps (2 atoms): 14 s on 8 vCPUs (AMD EPYC).", "r²SCAN+rVV10 single point of a molecule in our DFT code, with a search for lower electronic states (2 atoms): 89 s on 8 vCPUs (Intel Xeon).", "rev-vdW-DF2 single point of a molecule in our DFT code, with a search for lower electronic states (2 atoms): 11 s on 8 vCPUs (AMD EPYC 9755).", "RPBE single point of a molecule in our DFT code, with a search for lower electronic states (2 atoms): 5 s on 8 vCPUs (AMD EPYC 9755).", "HSE06-D3(BJ) single point of a molecule in our DFT code, with a search for lower electronic states (2 atoms): 10 s on 8 vCPUs (AMD EPYC 9755).", "rev-vdW-DF2 single point in our DFT code, with a search for lower electronic states (144 atoms): 55 s on 16 vCPUs (AMD EPYC).", "RPBE single point in our DFT code, with a search for lower electronic states (144 atoms): 46 s on 16 vCPUs (AMD EPYC).", "HSE06-D3(BJ) single point in our DFT code, with a search for lower electronic states (144 atoms): 21 s on one H200.", "rev-vdW-DF2 single points on 3 structures in our DFT code, with a search for lower electronic states (144 atoms): 266 s on 16 vCPUs (AMD EPYC).", "RPBE single points on 3 structures in our DFT code, with a search for lower electronic states (144 atoms): 217 s on 16 vCPUs (AMD EPYC).", "HSE06-D3(BJ) single points on 3 structures in our DFT code, with a search for lower electronic states (144 atoms): 54 s on one H100.", "r²SCAN+rVV10 force constants by finite differences in our DFT code, 4 runs (142 to 144 atoms): 685 to 1,514 s each on 16 vCPUs (AMD EPYC, Intel Xeon).", "r²SCAN+rVV10 force constants by finite differences in our DFT code (2 atoms): 30 s on 8 vCPUs (AMD EPYC 9755)."]}